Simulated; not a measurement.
{"formula": "Li2AcRhH8", "space_group": "P-3m1", "property": "orbital make-up of the electronic states", "method": {"name": "r²SCAN, with Löwdin's projections of the states", "program": "our DFT code", "known_error": "In our tests on 61 crystals, our DFT code and VASP agreed within 0.05 eV on a centre and 1 point on a share nine times in ten, but another choice of orbitals often changes a share by 10 to 60% of itself, and typically moves a centre by 0.1 eV, or by 0.3 for an early metal's d and 0.7 for a metal's p."}, "notes": ["Our DFT code projects the states on free atoms' orbitals, made orthogonal by Löwdin's method, and our own script averages over energy, so counts and shares are approximate.", "A shell's centre is the mean energy of the middle 80% of its filled states, over all its element's atoms, and its marks are the means around their 10% and 90% points. Its count includes its share of the bonds, so a formally empty shell has one too.", "Energies are from the valence-band top, and states are counted down to −12 eV, or −17 for Ac 6d. A shell may have gaps between its marks, so its centre is a mean and needn't be a level. Weight in a distant band can pull a mark far out, and the centre too.", "The shares of the highest filled and the lowest empty state are means over any states that are degenerate with them. Those within 0.3 eV can differ, since a flatter band nearby can outweigh that state.", "The rest of the states lies in shells that aren't named, such as most elements' outer s, or in no orbital, as between the atoms. Most metals' empty p shells aren't projected on, so their neighbours' counts and shares take in part of that weight.", "The d shell of Ac is wide enough to take in part of the neighbours' states, so its weight in the filled states can be too high.", "The f shell of Ac is empty in the free atom, so its count is mixed in from other states, and its weight in the filled states depends much on the projection.", "The values leave out spin–orbit coupling.", "The remaining notes are on the crystal's structure and ground state.", "The gap in r²SCAN is typically 20 to 30% too narrow, by our tests."], "structure": {"cell": {"a": 4.588, "c": 6.521}, "sites": [["Li", "2d", "1/3", "2/3", 0.3968], ["Ac", "1a", 0, 0, 0], ["Rh", "1b", 0, 0, 0.5], ["H", "2d", "1/3", "2/3", 0.0694], ["H", "6i", 0.167, 0.833, 0.6484]], "relaxed_in": "r²SCAN", "starting_structure": "a calculated one from the Alexandria database"}, "values": {"filled_shells": {"Ac 6d": {"electrons_per_atom": 1.8, "centre_eV": -1.89, "lower_mark_eV": -4.5, "upper_mark_eV": -0.8}, "Ac 5f": {"electrons_per_atom": 0.4, "centre_eV": -1.42, "lower_mark_eV": -4.1, "upper_mark_eV": -0.4}, "Rh 4d": {"electrons_per_atom": 8.3, "centre_eV": -1.99, "lower_mark_eV": -4.7, "upper_mark_eV": -0.9}, "H 1s": {"electrons_per_atom": 1.2, "centre_eV": -2.34, "lower_mark_eV": -5.1, "upper_mark_eV": -0.7}}, "shares_within_0.3_eV_of_the_valence_band_top_percent": {"H 1s": 72, "Ac 5f": 19, "Ac 6d": 6, "Rh 4d": 1, "the rest": 2}, "shares_within_0.3_eV_of_the_conduction_band_bottom_percent": {"Ac 6d": 50, "Rh 4d": 31, "H 1s": 15, "Ac 5f": 1, "the rest": 4}, "shares_of_the_highest_filled_state_percent": {"H 1s": 75, "Ac 5f": 23, "the rest": 1}, "shares_of_the_lowest_empty_state_percent": {"Ac 6d": 51, "Rh 4d": 33, "H 1s": 13, "the rest": 3}}, "ground_state": {"method": "r²SCAN", "program": "our DFT code", "energy_above_hull_meV_per_atom": 0, "magnetic_order": "none"}, "run_times": {"this_property": ["Our DFT code, r²SCAN single point with density of states (12 atoms, 196 k-points, 1,764-point k-mesh for the density of states): 10 s on 16 vCPUs (Intel Xeon)."]}}